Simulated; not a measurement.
{"formula": "Bi2Nb3Se6", "space_group": "P6_3/mcm", "property": "electric field gradients and quadrupole couplings", "method": {"name": "r²SCAN+rVV10", "program": "dft", "known_error": "In our tests on 74 crystals, 83 quadrupole couplings of various elements lay typically 10% from the measured ones, and within 25% four times in five, though small ones can be far off."}, "notes": ["The gradients are for atoms at rest. Vzz is the tensor's principal value of largest size. A coupling is the size of eQVzz/h, for the isotope's tabulated quadrupole moment Q (Stone, IAEA, INDC(NDS)-0833, 2021, and for Bi arXiv:2503.19488). A site's number counts its element's sites in the structure's order. The gradients are calculated with harder PAW data than usual, which can change the gradients at elements other than Bi by about a tenth.", "Spin–orbit coupling is left out, which can move the gradients at and beside Bi. In our tests it moved some heavy elements' by next to nothing, and Bi's in Bi₂Se₃ by over half."], "caution": "Some of these results are doubtful; see the notes after them.", "structure": {"cell": {"a": 5.947, "c": 18.15}, "sites": [["Bi", "4d", "1/3", "2/3", 0], ["Nb", "6g", 0.3235, 0, 0.25], ["Se", "4e", 0, 0, 0.1549], ["Se", "8h", "1/3", "2/3", 0.1602]], "relaxed_in": "r²SCAN+rVV10", "starting_structure": "a guess, made by putting other elements into another crystal's structure, and relaxing or resizing it with learned potentials"}, "values": {"sites": {"Bi": {"Vzz_1e21_V_per_m2": 64.8, "asymmetry": 0.0, "Vzz_axis": "along c (towards a neighbouring Se)", "isotope": "209Bi", "quadrupole_coupling_size_MHz": 661, "highest_NQR_line_MHz": 110}, "Nb": {"Vzz_1e21_V_per_m2": -5.61, "asymmetry": 0.25, "isotope": "93Nb", "quadrupole_coupling_size_MHz": 43.4, "highest_NQR_line_MHz": 7.2}, "Se1": {"Vzz_1e21_V_per_m2": -4.73, "asymmetry": 0.0}, "Se2": {"Vzz_1e21_V_per_m2": 7.41, "asymmetry": 0.0}}}, "ground_state": {"method": "r²SCAN+rVV10", "program": "dft", "energy_above_hull_meV_per_atom": 10, "magnetic_order": "none"}, "notes_on_the_results": {"notes": ["By Löwdin's projections, Bi's p orbital along the axis of Vzz holds 0.72 electrons, and the two across it 1.04 each on average. These counts move charge from anions to cations, so they compare only between sites with like neighbours, and to about 0.03 electron. In our tests such counts followed large changes of a gradient, but not always those of about 10%.", "At Nb, Se1 and Se2, a coarser mesh of k-points may change the gradient by up to a quarter, or by 0.04 × 10²¹ V/m² where it is small."]}, "run_times": {"this_property": ["r²SCAN+rVV10 single point with electric field gradients, 2 runs (22 atoms, 800 eV cutoff): 32 s (243 k-points) and 45 s (484 k-points) on 16 vCPUs (AMD EPYC).", "r²SCAN+rVV10 single point (22 atoms, 243 k-points): 34 s on 16 vCPUs (Intel Xeon).", "Together these used 30 vCPU-minutes."]}}